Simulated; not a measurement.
{"formula": "Os2Al3", "space_group": "I4/mmm", "property": "relaxed structure and formation energy", "method": {"name": "r²SCAN", "program": "our DFT code", "known_error": "On alloys and other crystals with few anions or none in our tests, it missed measured formation enthalpies by 0.05 eV per atom and volumes by 1.5% on average. Its competing phases and elements may have used one too. Put on one zero, their energies agreed within 0.13 meV per atom in nine of ten, but about one magnetic run in fifty ended in another state."}, "notes": ["A learned potential took the relaxation's first steps, and DFT finished it. No distortion of lower symmetry was looked for, except any that an order of spins or orbitals brings, so the crystal may be unstable against one.", "The values with spin–orbit coupling rest on a further run, with no atom moved. All the others leave it out. In our tests on six compounds, our DFT code and VASP differed by 0.01 eV per atom on average in the coupling's effect on the formation energy.", "The hull is built from a list of measured and predicted phases of these elements, in the same method. Most of those were relaxed by a learned potential and then loosely by DFT, which in a few left the potential's cell as it was.", "In our tests the cohesive energies of 22 transition metals missed by 0.4 eV per atom on average, and a compound carries its elements' errors in proportion.", "The states at the Fermi level are averaged over about 0.1 eV.", "A label such as Al1 counts that element's sites, in the structure's order.", "The formation energy is relative to hcp Os and fcc Al.", "Our list of phases has no other structure of this formula, so none was compared."], "values": {"formation_energy_eV_per_atom": -0.557, "energy_above_hull_meV_per_atom": 12, "cohesive_energy_eV_per_atom": 5.96, "band_gap_eV": 0.0, "states_at_fermi_level_per_eV_per_atom": 0.29, "unenhanced_sommerfeld_coefficient_mJ_per_K2_per_mol_of_atoms": 0.69, "density_g_per_cm3": 11.21, "volume_Å3_per_atom": 13.67, "magnetic_order": "none", "formation_energy_with_spin_orbit_eV_per_atom": -0.536, "band_gap_with_spin_orbit_eV": 0.0, "states_at_fermi_level_with_spin_orbit_per_eV_per_atom": 0.36, "dimensions_of_bonding": 3, "is_polar": false, "nearest_neighbours_Å": {"Os–Al": 2.53}, "neighbours": {"Os": "9 Al (4 at 2.53, 4 at 2.67 and 1 at 2.80 Å) and 5 Os (1 at 3.02 and 4 at 3.11 Å)", "Al1": "8 Os at 2.67 Å and 6 Al (2 at 2.77 and 4 at 3.11 Å)", "Al2": "5 Os (4 at 2.53 and 1 at 2.80 Å) and 5 Al (4 at 2.68 and 1 at 2.77 Å)"}, "lowest_mixture_of_other_formulas": [{"formula": "OsAl2", "space_group": "I4/mmm", "share_of_atoms": 0.9, "formation_energy_eV_per_atom": -0.632, "structure_is_from": "the Materials Project"}, {"formula": "Os", "share_of_atoms": 0.1}], "energy_above_that_mixture_meV_per_atom": 12}, "structure": {"cell": {"a": 3.106, "c": 14.168}, "sites": [["Os", "4e", 0, 0, 0.3933], ["Al", "2a", 0, 0, 0], ["Al", "4e", 0, 0, 0.1958]], "relaxed_in": "r²SCAN", "before_relaxation": {"source": "a calculated one from the Materials Project", "space_group": "I4/mmm", "cell": {"a": 3.108, "c": 14.141}, "sites": [["Os", "4e", 0, 0, 0.3926], ["Al", "2a", 0, 0, 0], ["Al", "4e", 0, 0, 0.1958]]}}, "notes_on_the_results": {"notes": ["The relaxed crystal is itself among the listed phases, one from the Materials Project, and the Materials Project or the COD lists a sample in its space group.", "No lower state came from starting with parallel spins."]}, "run_times": {"relaxation_and_ground_state": ["Our DFT code, r²SCAN single point, 5 runs (5 atoms): from 6 s (128 k-points, spin-polarised) to 10 s (512 k-points, spin-polarised, light settings) on 4 vCPUs (AMD EPYC), summing to 37 s.", "Our DFT code, r²SCAN relaxation (5 atoms, 576 k-points, 7 steps): 16 s on 4 vCPUs (Intel Xeon).", "Our DFT code, r²SCAN relaxation (5 atoms, 1,600 k-points, 4 steps): 7 s on 16 vCPUs (AMD EPYC).", "Our DFT code, r²SCAN single point with band energies (5 atoms, 675 k-points, bands at 283 k-points): 10 s on 4 vCPUs (AMD EPYC).", "Our DFT code, r²SCAN single point with density of states (5 atoms, 288 k-points, 2,304-point k-mesh for the density of states): 10 s on 4 vCPUs (AMD EPYC).", "Our DFT code, r²SCAN+SOC single point with density of states (5 atoms, 288 k-points, 2,304-point k-mesh for the density of states): 9 s on 16 vCPUs (AMD EPYC).", "Together these used 9.1 vCPU-minutes."]}}